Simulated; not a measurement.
{"formula": "HgMoCl6", "space_group": "P-1", "property": "magnetic ground state among collinear orders", "method": {"name": "r²SCAN+U+rVV10 (U = 2.7 eV on Mo)", "program": "dft", "known_error": "On oxides and halides with a U in our tests, it told rightly whether a magnet has a net moment or is an antiferromagnet in 158 of 184, missed measured ordered moments by 0.3 μB on average, and gave an order to 10 of 11 that really have none. Its competing phases and elements may have used any of our builds. Put on one zero, their energies agreed within 0.13 meV per atom in nine of ten, but about one magnetic run in fifty ended in another state."}, "notes": ["The moments are spins alone, and a site's is that within a sphere whose radius is about 0.4 of its atom's shortest bond. That holds only a third to three quarters of a 4d or 5d ion's spin.", "The values with spin–orbit coupling rest on a further run, with no atom moved and the spins started along c. All the others leave it out.", "With a U, an order of the d orbitals can distort a crystal far more than it really does."], "caution": "Some of these results are doubtful; see the notes after them.", "structure": {"cell": {"a": 6.144, "b": 6.25, "c": 6.418, "alpha": 97.17, "beta": 103.24, "gamma": 117.31}, "sites": [["Hg", "1a", 0, 0, 0], ["Mo", "1h", 0.5, 0.5, 0.5], ["Cl", "2i", 0.1055, 0.4451, 0.2682], ["Cl", "2i", 0.2776, 0.2636, 0.7164], ["Cl", "2i", 0.4218, 0.1137, 0.2576]], "relaxed_in": "r²SCAN+U+rVV10 (U = 2.7 eV on Mo)", "starting_structure": "a calculated one from the Alexandria database"}, "values": {"magnetic_order": "antiferromagnetic", "kind_of_order_is_decided_in_this_method": true, "net_moment_μB_per_formula_unit": 0.0, "site_moments_μB": {"Mo": [1.43, -1.43]}, "with_spin_orbit": {"sizes_of_spin_moments_μB": {"Mo": 1.42}}, "without_it_on_the_same_k_points": {"sizes_of_spin_moments_μB": {"Mo": 1.43}}, "list_of_orders": [{"order": "the ground state's order (spins opposed in none of the Mo–Mo pairs at 6.15 Å, none at 6.25 Å, all at 6.41 Å and none at 6.45 Å)", "energy_meV_per_magnetic_atom": -4.0}, {"order": "spins opposed in none of the Mo–Mo pairs at 6.15 Å, all at 6.25 Å, none at 6.41 Å and all at 6.45 Å", "energy_meV_per_magnetic_atom": -3.7}, {"order": "spins opposed in all of the Mo–Mo pairs at 6.15 Å, all at 6.25 Å, all at 6.41 Å and none at 6.45 Å", "energy_meV_per_magnetic_atom": -2.9}, {"order": "spins opposed in all of the Mo–Mo pairs at 6.15 Å, none at 6.25 Å, none at 6.41 Å and all at 6.45 Å", "energy_meV_per_magnetic_atom": -2.7}, {"order": "parallel spins", "energy_meV_per_magnetic_atom": 0}]}, "ground_state": {"method": "r²SCAN+U+rVV10", "program": "dft", "energy_above_hull_meV_per_atom": 33}, "notes_on_the_results": {"notes": ["By their coarse meshes of k-points, the list's energies can be several meV off.", "The crystal's relaxation began in space group C2/m with 8 atoms in the primitive cell, and didn't keep that symmetry.", "Spins are parallel out to 6.25 Å, and opposed in all of the Mo–Mo pairs at 6.42 Å and in none at 6.45 Å. The spins form alternating (001) layers, 6.0 Å apart. With its spins parallel, the net moment is 2.00 μB per formula unit, which counts the spin outside the spheres too.", "This is the lowest state found from 13 collinear starts. The list's distances and energies, per Mo, are from rougher runs with fewer k-points, on the structure relaxed from parallel spins. With the two compared states relaxed and with the full k-points, this state lies 4.2 meV per Mo below parallel spins. The list leaves out further states, from +1.1 up.", "The electrons with a U may settle in several states, and this is the lowest that a search found in this cell. The orbitals with a U have less symmetry than the starting structure, and the atoms were free to follow.", "The gap in r²SCAN+U+rVV10 may be too narrow, but a U on Mo or W can also open a gap in a crystal that is really a metal."]}}